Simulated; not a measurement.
{"formula": "Y5ScIn4", "space_group": "P4/mmm", "property": "magnetic ground state among collinear orders", "method": {"name": "r²SCAN", "program": "dft", "known_error": "On metals with no moment on V to Ni or in an f shell in our tests, it told rightly whether a magnet has a net moment or is an antiferromagnet in 4 of 7, gave moments to 7 of 18 that have no magnetic order, and made weak magnets' moments several times too large. Its competing phases and elements may have used any of our builds. Put on one zero, their energies agreed within 0.13 meV per atom in nine of ten, but about one magnetic run in fifty ended in another state."}, "notes": ["The moments are spins alone, and a site's is that within a sphere whose radius is about 0.4 of its atom's shortest bond.", "A label such as Y1 counts that element's sites, in the structure's order.", "r²SCAN can give a metal moments that are too large, or that the real one lacks, and can choose the wrong order."], "caution": "Some of these results are doubtful; see the notes after them.", "values": {"magnetic_order": "antiferromagnetic", "kind_of_order_is_decided_in_this_method": true, "net_moment_μB_per_formula_unit": 0.0, "site_moments_μB": {"Y1": [0.05, -0.05, 0.0], "Y2": [0.05, -0.05], "Y3": [0.31, -0.31]}, "list_of_orders": [{"order": "the ground state's order (spins opposed in all of the Y3–Y3 pairs at 4.38 Å)", "energy_meV_per_magnetic_atom": -11.1}, {"order": "parallel spins (0.9 μB on Sc)", "energy_meV_per_magnetic_atom": 0}, {"order": "no moments", "energy_meV_per_magnetic_atom": 45}]}, "structure": {"cell": {"a": 3.756, "c": 19.174}, "sites": [["Y", "1a", 0, 0, 0], ["Y", "2g", 0, 0, 0.1969], ["Y", "2g", 0, 0, 0.3931], ["Sc", "1d", 0.5, 0.5, 0.5], ["In", "2h", 0.5, 0.5, 0.0986], ["In", "2h", 0.5, 0.5, 0.2974]], "relaxed_in": "r²SCAN", "starting_structure": "a calculated one from the Alexandria database"}, "ground_state": {"method": "r²SCAN", "program": "dft", "energy_above_hull_meV_per_atom": 92}, "notes_on_the_results": {"notes": ["By their coarse meshes of k-points, the list's energies can be several meV off.", "Spins are parallel out to 3.76 Å, and opposed in all of the Y3–Y3 pairs at 4.10 Å and in none at 5.31 Å.", "This is the lowest state found from eight collinear starts. The list's distances and energies, per magnetic atom, are from rougher runs with fewer k-points, on the structure relaxed from parallel spins. With the two compared states relaxed and with the full k-points, this state lies 30 meV per magnetic atom below parallel spins. The atoms that count as magnetic here are 2/5 of the Y.", "This order ends lower than in the list, after a relaxation that strains the crystal by up to 2.2% and shifts atoms by up to 0.09 Å."]}}